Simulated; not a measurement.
{"film": "amorphous In–Ga–Zn oxide (In:Ga:Zn = 1:3:6)", "defect": "one added H", "method": "Plane-wave PAW DFT in VASP 6.6.1, with the potentials In_d, Ga_d_GW, Zn, O and H, at 450 eV, in a periodic amorphous cell of about 72 metal atoms, made self-consistent at the one k-point (¼, ¼, ¼). Each run begins with a rough one in PBEsol, which in a charged cell gives a BRMIX warning, as it starts from neutral atoms. Every run is a single point at a structure that r²SCAN relaxed in our DFT code, in a cell that a learned potential had quenched. A defect's structure is a minimum from a search about one site. It needn't be the lowest there, nor its charge the stable one. The cell has one defect for about 100 O, and a uniform background cancels any charge. Its O are matched to the perfect film's by the least movement, which also names any vacant site, and a distance from the defect is from the nearest of that site and its H. r²SCAN and LAK are meta-GGAs, and HSE06 is a screened hybrid. A quadrupole coupling, as NMR sees it, is C_Q = eQV_zz/h, where V_zz is the largest principal value in size of the electric field gradient at the nucleus, with the atoms at rest and no spin. η is that tensor's asymmetry, from 0 to 1, and near 1 the sign of C_Q means little. Q is 2.85783 for ²H, −25.58 for ¹⁷O, 772 for ¹¹⁵In, 107 for ⁷¹Ga and 122 for ⁶⁷Zn, in mb (Pyykkö, Mol. Phys. 116, 1328, 2018), the last good to 8%. The cores are frozen, so their polarisation is left out. The atoms described are any H, any hydroxyl's O, the nearest metal to any H on metal and, where electrons are trapped, the nearby metal or pair of metals whose spheres gain most s electrons in r²SCAN. Beside an H, those must also match the metals that hold the electrons in our DFT code. If that leaves no O or no metal, the most changed one is added, which is that within 4 Å whose 1s level the defect moves most, up or down. In, Ga and Zn count as bonded to O within 2.65, 2.35 and 2.5 Å, and to H within 2.45, 2.2 and 2.25, and H to O within 1.3.", "film's_making": "The film is modelled by 8 cubic, periodic and stoichiometric cells of 154 atoms, with no surface and no hydrogen of their own. A learned potential cooled each from a melt, at 10 K/ps from 1,900 to 700 K, at no pressure. r²SCAN relaxed the cells to zero pressure, though a cube keeps a shear stress of about 1 GPa, and aged them: it put a vacancy (neutral, and +2) or a proton at each O, or a hydride beside each metal atom, relaxed, undid that and relaxed again, and kept any form that was over 0.04 eV lower with no O–O or metal–metal bond. A wider search can still find lower ones. A sputtered or ALD film isn't made so, and its structure may differ.", "known_errors": "Against PySCF's r²SCAN with all electrons in 11 small molecules, the gradients at In, Ga and Zn were on average 10 to 12% too small with the usual potentials, and 2 to 4% with semicore ones, which free the next s and p shells. With either they were about 4% too small at O, and 3% too large at H. In four cells of amorphous InGaZnO₄, semicore potentials raised In's by 10%, Ga's by 9% and Zn's by 4%. No value here is corrected for that. In five defects' cells with the usual potentials, a cutoff of 600 eV or four k-points moved an element's in r²SCAN by under 1% on average. No larger cell was tried, and no second code has repeated a film.", "lab_check": "Against seven measured couplings of Zn, Ga and O in crystalline oxides and hydroxides, r²SCAN's median miss was 20%, which misses our bar of 15%, LAK's 20% and HSE06's 18%. r²SCAN's were 20 to 26% too small at three Ga, 43% at the one Zn, and up to 17% too large at three O. With semicore potentials, which we tried afterwards, its median miss was 18%. We found none at In or H, or in a film.", "series": "Quadrupole couplings: added H atoms in amorphous In–Ga–Zn oxide (In:Ga:Zn = 1:3:6)", "cell": {"name": "cell 8, site 110", "atoms_with_no_defect": "In7 Ga21 Zn42 O84", "side_Å": 12.48, "film's_density_g/cm³": 5.44}, "charge": "+1", "hydrogen_is": "a hydroxyl", "atoms_within_4_Å_of_the_defect_or_described_below,_by_their_numbers_in_this_cell,_xyz_in_Å": "H 154: 0.00 0.00 0.00; O 104: 0.75 -0.11 0.66; O 118: -1.26 0.49 -0.96; Zn 49: 1.43 1.79 0.29; Zn 38: -0.02 -1.81 1.61; Zn 64: 2.62 -0.86 0.25; O 90: -1.90 -1.73 1.32; Zn 44: -1.21 2.44 -0.98; In 0: -2.86 -0.56 -0.08; In 5: -0.70 -0.20 -2.87; O 87: 0.80 2.83 -1.27; O 148: 1.34 0.23 -3.09; O 143: 0.41 -3.37 0.35; O 110: 3.28 1.02 0.12; Ga 15: 0.88 -3.03 -1.41; O 131: 2.55 -2.04 -1.28; O 136: -0.21 -2.30 -2.68; O 77: -1.63 3.22 0.83; O 89: 1.24 3.30 1.52; O 82: -3.67 1.01 1.12", "nuclei": [{"nucleus": "²H of atom 154", "is": "a hydroxyl's H", "neighbours_(and_how_many_O_each_metal_has)": "nearest O at 1.005 and 1.66 Å; its O has Zn at 2.05 Å (4 O), Zn at 2.06 Å (4 O), Zn at 2.09 Å (4 O)", "C_Q_MHz": {"r²SCAN": 0.185, "LAK": 0.183, "HSE06": 0.185}, "η": {"r²SCAN": 0.1, "LAK": 0.11, "HSE06": 0.1}}, {"nucleus": "¹⁷O of atom 104", "is": "a hydroxyl's O", "neighbours_(and_how_many_O_each_metal_has)": "Zn at 2.05 Å (4 O), Zn at 2.06 Å (4 O), Zn at 2.09 Å (4 O); H at 1.005 Å", "from_the_defect_Å": 1.0, "in_the_perfect_film": "Zn at 1.94 Å (4 O), Zn at 1.96 Å (4 O), Zn at 1.97 Å (4 O), In at 2.36 Å (6 O)", "moved_from_there_Å": 0.7, "in_the_perfect_film_in_r²SCAN": {"C_Q_MHz": -2.79, "η": 0.13}, "C_Q_MHz": {"r²SCAN": 4.79, "LAK": 4.63, "HSE06": 4.91}, "η": {"r²SCAN": 0.75, "LAK": 0.89, "HSE06": 0.75}}, {"nucleus": "⁶⁷Zn of atom 38", "is": "the most changed metal within 4 Å", "neighbours": "O at 1.90, 1.91, 2.05 and 2.09 Å; nearest metal Zn at 2.88 Å", "from_the_defect_Å": 2.42, "in_the_perfect_film": "O at 1.89, 1.96, 1.97 and 2.10 Å; nearest metal Zn at 2.88 Å", "moved_from_there_Å": 0.17, "in_the_perfect_film_in_r²SCAN": {"C_Q_MHz": -18.9, "η": 0.64}, "C_Q_MHz": {"r²SCAN": -20.1, "LAK": -20.4, "HSE06": -21.0}, "η": {"r²SCAN": 0.68, "LAK": 0.67, "HSE06": 0.66}}], "other_atoms_within_4_Å": {"columns": "the atom (and its neighbours), its distance from the defect in Å, C_Q in MHz in the perfect film in r²SCAN, the same here in r²SCAN, LAK and HSE06, and η here in r²SCAN", "rows": ["O 118 (In2Zn) 1.66 4.60 2.94 2.69 3.13 0.12", "Zn 49 (4 O) 2.31 -23.9 -15.1 -15.3 -15.6 0.98", "Zn 64 (4 O) 2.77 20.1 19.6 20.2 20.0 0.12", "O 90 (InZn2) 2.89 5.14 5.24 4.76 5.50 0.57", "Zn 44 (4 O) 2.89 -21.9 -20.6 -20.9 -21.2 0.50", "In 0 (5 O) 2.91 -149 117 115 122 0.76", "In 5 (5 O) 2.96 100 84 83 89 0.28", "O 87 (Zn4) 3.20 -1.48 -1.02 -0.94 -1.06 0.64", "O 148 (InGaZn) 3.37 3.27 3.40 3.14 3.52 0.47", "O 143 (Ga2Zn) 3.42 5.62 5.71 5.37 5.91 0.83", "O 110 (GaZn3) 3.44 -2.23 -2.13 -2.04 -2.24 0.41", "Ga 15 (4 O) 3.45 19.8 19.4 19.6 20.3 0.99", "O 131 (InGaZn2) 3.51 1.98 1.87 1.78 1.81 0.52", "O 136 (InGaZn) 3.54 5.39 5.47 5.20 5.62 0.74", "O 77 (Ga2Zn) 3.71 5.78 5.85 5.45 6.05 0.54", "O 89 (Ga2Zn) 3.84 5.15 5.10 4.81 5.24 0.57", "O 82 (InGa2Zn) 3.97 -4.02 4.12 3.85 4.29 0.97"]}, "run_times": ["r²SCAN ground state, with core levels and field gradients, in VASP, 2 runs (154 to 155 atoms): 494 to 871 s each on 16 vCPUs (AMD EPYC).", "LAK ground state, with core levels and field gradients, in VASP (155 atoms): 821 s on 16 vCPUs (Intel Xeon).", "HSE06 ground state, with core levels and field gradients, in VASP (155 atoms): 2,923 s on 16 vCPUs (AMD EPYC)."]}